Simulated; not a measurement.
{"material": "I4/mmm In(101) on Pnma YScO₃(001)", "family": "metals on semiconductors and insulators", "design": {"substrate": "YScO3", "film": "In", "fit": 1}, "method": "One abrupt interface between two stoichiometric slabs in vacuum, at 0 K, with the film strained to the substrate. Indices are on the axes of each space group's standard setting. Each crystal was relaxed beforehand in r²SCAN+rVV10 in VASP. The learned potential PET-MAD ranked its faces and endings, and with D3 chose the arrangement, and but for magnetic metals and some other magnets set the film's thinning and inner displacements and each slab's far face, which DFT holds as they are. r²SCAN+rVV10 in our DFT code (PAW, 480 eV, dipole correction) relaxed up to 6 Å on each side of the interface, and the same atoms of each slab alone, for up to three pairs of endings. The values are those of the pair with the highest work of separation less the cost of its two cuts, which is the potential's less what the bare slabs gain in DFT. Band edges are those of the unstrained bulk crystals in HSE06, plus any spin–orbit shift from r²SCAN in VASP, lined up by the atoms' potentials in each slab's middle, and followed to the interface along any field there.", "check_against_measurements": {"summary": "The barriers were compared with published measurements on 249 pairs, whatever face was measured and with a pair's two barriers related by its measured gap, and were 0.45 eV off for electrons and 0.53 for holes (root mean square), with the largest misses on wide gaps. Their differences between two substrates under one metal beat predicting none, though for electrons only narrowly without the gaps of over 5 eV, but those between two metals on one substrate didn't: they were 0.44 eV off against 0.38, though 70% of those measured at 0.2 eV or more had the right sign. The works were compared with those of 62 pairs, mostly from liquid drops on ceramics or glass and then raised by 28% (the median by which the solid metals' calculated surface energies exceed their liquids' measured surface tensions), and were 0.76 J/m² too high on average, most of all on nitrides, SiC and diamond, and their differences were worse than predicting none (1.04 against 0.54 J/m²). The dipole is unchecked. Where two metals' barriers were calculated to differ by 0.65 eV or more, the measured difference was typically a third of that, so a ranking of metals is the calculation's, and may not hold in real contacts. The 25 electron barriers that were calculated at 0.6 eV or less, with 1.5 eV or more for holes, were 0.5 eV too low on average. About a fifth of the library was added after this comparison: most of its magnets, ordered alloys and semimetals, every crystal of over 24 atoms, and those with Pr, Nd or a noble gas. Eleven electron barriers with those metals, seven of them Cr's, were then 0.77 eV off, or 0.43 without Cr on BN, which was 2.2 eV too low. Three more were stopped unfinished.", "properties": {"electron barrier": {"bar": "missed, with an error in a change of substrate of 0.63 eV, against a bar of 0.40 and 1.31 for predicting no change", "least_change_taken_as_resolved": "0.65 eV"}, "hole barrier": {"bar": "missed, with an error in a change of substrate of 0.80 eV, against a bar of 0.40 and 1.71 for predicting no change", "least_change_taken_as_resolved": "0.8 eV"}}, "failed": {"a barrier's change between two metals on one substrate": "an error of 0.44 eV, against a bar of 0.40 and 0.38 for predicting no change", "work of separation": "an error in a change of 1.04 J/m², against a bar of 0.45 and 0.54 for predicting no change"}}, "warnings": ["Nothing tests how far the two crystals would react in time, or whether this interface could be grown. Other faces, endings or oxygen contents can give very different values."], "caution": "Some of these results are doubtful; see the notes after them.", "substrate": {"formula": "YScO3", "space_group": "Pnma", "face": "(001)", "cells_in_the_ending": 1, "outer_planes_before_relaxing": "O₂, O at 0.3 Å, Y₂Sc₂ at 1.0 Å, O at 1.7 Å", "on_the_relaxed_bare_face": "each element's outermost atom lies at a depth of 0.0 Å for O, 0.7 Å for Y and 0.8 Å for Sc", "hse06_gap_eV": 6.3, "r2scan_rvv10_gap_without_spin_orbit_coupling_eV": 5.03, "spin_orbit_coupling_included": true, "bare_ionisation_energy_eV": 6.72, "bare_electron_affinity_eV": 0.42}, "film": {"formula": "In", "space_group": "I4/mmm", "face": "(101)", "cells_in_the_ending": 1, "outer_planes_before_relaxing": "In, In at 2.7 Å", "note": "The lattice lengths are the unstrained crystal's, and the bare levels the strained film's.", "bare_work_function_eV": 3.96}, "fit": "10 cells of In(101) on 2 of YScO₃(001), with [10-1] along [100], in 90.2 Å² and 190 atoms; the film is strained by −0.9% and −4.6% in the plane and +4.5% along its normal", "values": {"electron_barrier_eV": 2.93, "hole_barrier_eV": 3.37, "work_of_separation_J_per_m2": 0.9, "shortest_distance_across_A": 2.24, "interface_dipole_eV": 0.61}, "standard_errors": {}, "definitions": {"electron_barrier_eV": "The substrate's conduction edge less the Fermi level.", "hole_barrier_eV": "The Fermi level less the substrate's valence edge.", "work_of_separation_J_per_m2": "The energy to part the interface into two relaxed slabs, with the film still strained.", "shortest_distance_across_A": "The shortest distance between an atom of the substrate and one of the film.", "interface_dipole_eV": "How far joining raises the film's levels against the substrate's, from where a common vacuum level puts them."}, "search": ["the learned potential PET-MAD, with D3's dispersion, relaxed 32 placings, and has a work of separation of 0.94 J/m² for this one", "YScO₃ ends, before relaxing and in one cell of its face, in O₂, O at 0.3 Å, Y₂Sc₂ at 1.0 Å, O at 1.7 Å"], "other_endings": [], "bonding": "shortest distance across 2.24 Å (In–O, the film's atom first); contacts within 1.17 times their covalent radii and 0.7 Å of both atoms' shortest: In–O 5.5 per nm² at 2.24–2.35 Å, In–Sc 4.4 per nm² at 3.47–3.50 Å, In–Y 5.5 per nm² at 3.55–3.57 Å", "structure": {"cell_A": [[5.715, 0.0, 0.0], [0.0, 15.777, 0.0], [0.0, 0.0, 44.8]], "symbols": "O O O Y Sc Sc Y O O O O O O Y Sc Sc Y O O O O O O Y Sc Sc Y O O O O O O Y Sc Sc Y O O O O O O Y Sc Sc Y O O O O O O Y Sc Sc Y O O O O O O Y Sc Sc Y O O O O O O Y Sc Sc Y O O O O O O Y Sc Sc Y O O O O O O Y Sc Sc Y O O O O O O Y Sc Sc Y O O O O O O Y Sc Sc Y O O O O O O Y Sc Sc Y O O O O O O Y Sc Sc Y O O O In In In In In In In In In In In In In In In In In In In In In In In In In In In In In In In In In In In In In In In In In In In In In In In In In In", "substrate_atoms": 140, "positions_from_the_learned_potential_A": [[2.09, 3.76, 6.72], [2.09, 0.18, 6.73], [0.33, 5.92, 6.99], [3.08, 1.97, 7.46], [0.22, 15.74, 7.51], [0.22, 3.98, 7.51], [2.61, 5.92, 7.5], [5.35, 1.97, 7.76], [4.06, 4.49, 8.58], [4.07, 7.34, 8.58], [1.08, 4.36, 9.27], [1.09, 7.46, 9.27], [2.53, 1.97, 9.54], [5.36, 5.91, 10.05], [2.9, 15.76, 10.22], [2.9, 3.96, 10.22], [0.38, 1.97, 10.33], [3.2, 5.92, 10.92], [4.61, 3.38, 11.26], [4.61, 0.57, 11.26], [1.76, 3.41, 11.89], [1.76, 0.53, 11.89], [0.33, 5.92, 12.21], [3.22, 1.97, 12.81], [0.0, 0.0, 12.91], [0.0, 3.94, 12.91], [2.49, 5.92, 13.02], [5.39, 1.97, 13.62], [3.96, 4.48, 13.94], [3.96, 7.36, 13.94], [1.1, 4.48, 14.6], [1.1, 7.36, 14.6], [2.53, 1.97, 14.92], [5.35, 5.92, 15.52], [2.86, 0.0, 15.62], [2.86, 3.94, 15.62], [0.36, 1.97, 15.72], [3.18, 5.92, 16.32], [4.61, 3.41, 16.65], [4.61, 0.53, 16.65], [1.76, 3.41, 17.31], [1.76, 0.53, 17.31], [0.33, 5.92, 17.63], [3.22, 1.97, 18.23], [0.0, 0.0, 18.33], [0.0, 3.94, 18.33], [2.49, 5.92, 18.43], [5.39, 1.97, 19.03], [3.96, 4.48, 19.36], [3.96, 7.36, 19.36], [1.16, 4.49, 19.99], [1.09, 7.35, 20.01], [2.54, 1.97, 20.39], [5.35, 5.85, 20.92], [2.86, 0.02, 21.06], [2.86, 3.92, 21.06], [0.36, 1.97, 21.16], [3.17, 5.93, 21.71], [4.79, 3.68, 21.83], [4.8, 0.26, 21.83], [1.76, 3.42, 22.82], [1.76, 0.52, 22.82], [0.32, 5.94, 23.19], [2.89, 1.97, 24.15], [5.54, 0.02, 23.67], [5.53, 3.92, 23.66], [2.54, 5.95, 23.76], [5.09, 1.97, 23.99], [3.77, 4.36, 24.6], [3.68, 7.7, 24.53], [2.09, 11.65, 6.72], [2.09, 8.07, 6.73], [0.33, 13.8, 6.99], [3.08, 9.86, 7.46], [0.22, 7.85, 7.51], [0.22, 11.87, 7.51], [2.61, 13.81, 7.5], [5.35, 9.86, 7.76], [4.06, 12.37, 8.58], [4.07, 15.23, 8.58], [1.08, 12.25, 9.27], [1.09, 15.35, 9.27], [2.53, 9.86, 9.54], [5.36, 13.8, 10.05], [2.9, 7.87, 10.22], [2.9, 11.85, 10.22], [0.38, 9.86, 10.33], [3.2, 13.8, 10.92], [4.61, 11.26, 11.26], [4.61, 8.46, 11.26], [1.76, 11.3, 11.89], [1.76, 8.42, 11.89], [0.33, 13.8, 12.21], [3.22, 9.86, 12.81], [0.0, 7.89, 12.91], [0.0, 11.83, 12.91], [2.49, 13.8, 13.02], [5.39, 9.86, 13.62], [3.96, 12.36, 13.94], [3.96, 15.24, 13.94], [1.1, 12.36, 14.6], [1.1, 15.24, 14.6], [2.53, 9.86, 14.92], [5.35, 13.8, 15.52], [2.86, 7.89, 15.62], [2.86, 11.83, 15.62], [0.36, 9.86, 15.72], [3.18, 13.8, 16.32], [4.61, 11.3, 16.65], [4.61, 8.42, 16.65], [1.76, 11.3, 17.31], [1.76, 8.42, 17.31], [0.33, 13.8, 17.63], [3.22, 9.86, 18.23], [0.0, 7.89, 18.33], [0.0, 11.83, 18.33], [2.49, 13.8, 18.43], [5.39, 9.86, 19.03], [3.96, 12.36, 19.36], [3.96, 15.24, 19.36], [1.1, 12.38, 20.01], [1.16, 15.23, 19.99], [2.53, 9.86, 20.35], [5.35, 13.86, 20.92], [2.83, 7.88, 21.0], [2.82, 11.83, 21.0], [0.35, 9.86, 21.13], [3.17, 13.79, 21.71], [4.57, 11.28, 22.05], [4.57, 8.44, 22.05], [1.66, 11.31, 22.69], [1.66, 8.41, 22.69], [0.32, 13.78, 23.19], [3.17, 9.86, 23.57], [5.59, 7.91, 23.71], [5.59, 11.81, 23.71], [2.54, 13.77, 23.76], [5.47, 9.86, 24.37], [3.69, 12.02, 24.53], [3.77, 15.36, 24.6], [0.72, 13.01, 38.08], [5.45, 14.58, 35.29], [1.61, 14.59, 32.51], [0.42, 12.98, 29.74], [3.54, 11.53, 26.68], [3.58, 14.58, 38.08], [2.59, 0.38, 35.29], [4.47, 0.39, 32.51], [3.23, 14.56, 29.71], [0.81, 13.02, 26.79], [0.72, 0.39, 38.08], [5.45, 1.96, 35.29], [1.61, 1.97, 32.51], [0.37, 0.35, 29.71], [4.07, 14.81, 26.75], [3.58, 1.96, 38.08], [2.59, 3.54, 35.29], [4.47, 3.55, 32.51], [3.15, 1.96, 30.0], [1.28, 0.39, 26.79], [0.72, 3.54, 38.08], [5.45, 5.12, 35.29], [1.61, 5.12, 32.51], [0.37, 3.58, 29.72], [4.27, 1.97, 27.36], [3.58, 5.12, 38.08], [2.59, 6.69, 35.29], [4.47, 6.7, 32.51], [3.24, 5.13, 29.7], [1.27, 3.54, 26.79], [0.72, 6.7, 38.08], [5.45, 8.27, 35.29], [1.61, 8.28, 32.51], [0.43, 6.73, 29.74], [4.07, 4.91, 26.74], [3.58, 8.27, 38.08], [2.59, 9.85, 35.29], [4.47, 9.86, 32.51], [3.3, 8.28, 29.73], [0.82, 6.69, 26.79], [0.72, 9.85, 38.08], [5.45, 11.43, 35.29], [1.61, 11.44, 32.51], [0.45, 9.85, 29.6], [3.55, 8.16, 26.68], [3.58, 11.43, 38.08], [2.59, 13.0, 35.29], [4.47, 13.01, 32.51], [3.31, 11.42, 29.73], [0.63, 9.86, 26.48]], "relaxed_positions_A": [[2.09, 3.76, 6.72], [2.09, 0.18, 6.73], [0.33, 5.92, 6.99], [3.08, 1.97, 7.46], [0.22, 15.74, 7.51], [0.22, 3.98, 7.51], [2.61, 5.92, 7.5], [5.35, 1.97, 7.76], [4.06, 4.49, 8.58], [4.07, 7.34, 8.58], [1.08, 4.36, 9.27], [1.09, 7.46, 9.27], [2.53, 1.97, 9.54], [5.36, 5.91, 10.05], [2.9, 15.76, 10.22], [2.9, 3.96, 10.22], [0.38, 1.97, 10.33], [3.2, 5.92, 10.92], [4.61, 3.38, 11.26], [4.61, 0.57, 11.26], [1.76, 3.41, 11.89], [1.76, 0.53, 11.89], [0.33, 5.92, 12.21], [3.22, 1.97, 12.81], [0.0, 0.0, 12.91], [0.0, 3.94, 12.91], [2.49, 5.92, 13.02], [5.39, 1.97, 13.62], [3.96, 4.48, 13.94], [3.96, 7.36, 13.94], [1.1, 4.48, 14.6], [1.1, 7.36, 14.6], [2.53, 1.97, 14.92], [5.35, 5.92, 15.52], [2.86, 0.0, 15.62], [2.86, 3.94, 15.62], [0.36, 1.97, 15.72], [3.18, 5.92, 16.32], [4.61, 3.41, 16.65], [4.61, 0.53, 16.65], [1.76, 3.41, 17.31], [1.76, 0.53, 17.31], [0.33, 5.92, 17.63], [3.22, 1.97, 18.23], [0.0, 0.0, 18.33], [0.0, 3.94, 18.33], [2.49, 5.92, 18.43], [5.39, 1.97, 19.03], [3.96, 4.48, 19.36], [3.96, 7.36, 19.36], [1.16, 4.5, 19.97], [1.1, 7.35, 20.0], [2.54, 1.97, 20.38], [5.35, 5.86, 20.92], [2.86, 0.02, 21.05], [2.86, 3.92, 21.05], [0.36, 1.97, 21.2], [3.16, 5.94, 21.71], [4.79, 3.71, 21.82], [4.79, 0.24, 21.82], [1.74, 3.41, 22.8], [1.74, 0.53, 22.8], [0.32, 5.94, 23.17], [2.9, 1.97, 24.12], [5.52, 0.01, 23.66], [5.52, 3.94, 23.66], [2.54, 5.97, 23.76], [5.1, 1.97, 23.9], [3.75, 4.34, 24.58], [3.7, 7.7, 24.53], [2.09, 11.65, 6.72], [2.09, 8.07, 6.73], [0.33, 13.8, 6.99], [3.08, 9.86, 7.46], [0.22, 7.85, 7.51], [0.22, 11.87, 7.51], [2.61, 13.81, 7.5], [5.35, 9.86, 7.76], [4.06, 12.37, 8.58], [4.07, 15.23, 8.58], [1.08, 12.25, 9.27], [1.09, 15.35, 9.27], [2.53, 9.86, 9.54], [5.36, 13.8, 10.05], [2.9, 7.87, 10.22], [2.9, 11.85, 10.22], [0.38, 9.86, 10.33], [3.2, 13.8, 10.92], [4.61, 11.26, 11.26], [4.61, 8.46, 11.26], [1.76, 11.3, 11.89], [1.76, 8.42, 11.89], [0.33, 13.8, 12.21], [3.22, 9.86, 12.81], [0.0, 7.89, 12.91], [0.0, 11.83, 12.91], [2.49, 13.8, 13.02], [5.39, 9.86, 13.62], [3.96, 12.36, 13.94], [3.96, 15.24, 13.94], [1.1, 12.36, 14.6], [1.1, 15.24, 14.6], [2.53, 9.86, 14.92], [5.35, 13.8, 15.52], [2.86, 7.89, 15.62], [2.86, 11.83, 15.62], [0.36, 9.86, 15.72], [3.18, 13.8, 16.32], [4.61, 11.3, 16.65], [4.61, 8.42, 16.65], [1.76, 11.3, 17.31], [1.76, 8.42, 17.31], [0.33, 13.8, 17.63], [3.22, 9.86, 18.23], [0.0, 7.89, 18.33], [0.0, 11.83, 18.33], [2.49, 13.8, 18.43], [5.39, 9.86, 19.03], [3.96, 12.36, 19.36], [3.96, 15.24, 19.36], [1.1, 12.37, 20.0], [1.16, 15.22, 19.97], [2.53, 9.86, 20.34], [5.35, 13.86, 20.92], [2.83, 7.89, 21.0], [2.83, 11.83, 21.0], [0.36, 9.86, 21.15], [3.16, 13.78, 21.71], [4.59, 11.29, 22.04], [4.59, 8.43, 22.04], [1.67, 11.31, 22.69], [1.67, 8.41, 22.69], [0.32, 13.78, 23.18], [3.19, 9.86, 23.6], [5.59, 7.91, 23.71], [5.59, 11.81, 23.71], [2.54, 13.75, 23.76], [5.46, 9.86, 24.35], [3.7, 12.02, 24.53], [3.75, 15.38, 24.58], [0.04, 13.02, 38.29], [4.77, 14.59, 35.51], [0.93, 14.6, 32.73], [0.54, 12.93, 29.78], [3.57, 11.58, 26.72], [2.89, 14.6, 38.29], [1.91, 0.4, 35.51], [3.78, 0.4, 32.73], [3.34, 14.54, 29.93], [0.84, 13.09, 26.83], [0.04, 0.4, 38.29], [4.77, 1.97, 35.51], [0.93, 1.98, 32.73], [0.45, 0.29, 29.77], [3.95, 14.79, 26.78], [2.89, 1.98, 38.29], [1.91, 3.55, 35.51], [3.78, 3.56, 32.73], [3.12, 1.96, 30.14], [1.17, 0.43, 26.83], [0.04, 3.55, 38.29], [4.77, 5.13, 35.51], [0.93, 5.14, 32.73], [0.45, 3.61, 29.77], [4.19, 1.97, 27.43], [2.89, 5.13, 38.29], [1.91, 6.71, 35.51], [3.78, 6.71, 32.73], [3.33, 5.16, 29.93], [1.17, 3.52, 26.83], [0.04, 6.71, 38.29], [4.77, 8.28, 35.51], [0.93, 8.29, 32.73], [0.54, 6.75, 29.77], [3.95, 4.93, 26.78], [2.89, 8.29, 38.29], [1.91, 9.86, 35.51], [3.78, 9.87, 32.73], [3.36, 8.3, 29.84], [0.84, 6.64, 26.83], [0.04, 9.86, 38.29], [4.77, 11.44, 35.51], [0.93, 11.45, 32.73], [0.51, 9.84, 29.64], [3.57, 8.14, 26.72], [2.89, 11.44, 38.29], [1.91, 13.02, 35.51], [3.78, 13.02, 32.73], [3.37, 11.4, 29.84], [0.66, 9.86, 26.52]], "largest_force_eV_per_A": 0.007}, "notes_on_the_results": {"known_limit": "Against measurements of liquid metals on crystals with a gap, this method's works of separation did worse than predicting no change. They are those of ideal, clean faces, and can be many times the measured ones, above all on diamond, SiC and nitrides. ", "warnings": ["The joined cell has rearranged, moving an atom of In in In by 1.3 Å, and another search could end elsewhere.", "The calculated cell of In differs in shape from its measured one by over 5%, so the fit and the strains may not be the real crystal's.", "In the joined cell, through much of the slab of In, some distances between neighbours have changed by about 0.4 Å beyond any strain, so it may no longer have the structure that is named."]}, "run_times": ["structure search with the learned potential PET-MAD and D3 (190 atoms): 360 s on 16 vCPUs (AMD EPYC).", "r²SCAN+rVV10 potentials and edges of a bulk crystal in our DFT code (20 atoms): 13 s on 16 vCPUs (AMD EPYC).", "HSE06 band edges of a bulk crystal in our DFT code (20 atoms): 14 s on 60 vCPUs (AMD EPYC).", "r²SCAN+rVV10 relaxation of a slab in our DFT code, 3 runs (50 to 190 atoms): 179 to 1,247 s each on 16 vCPUs (AMD EPYC, Intel Xeon).", "r²SCAN+rVV10 single point of a slab in our DFT code, 3 runs (50 to 190 atoms): 86 to 643 s each on 16 vCPUs (AMD EPYC)."]}